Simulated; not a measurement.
{"material": "amorphous SiO₂/largely crystalline HfO₂ with an oxide layer of Ra, at 3.6×10¹⁴ cations/cm²", "family": "thinner and thicker dipole layers between amorphous silica and largely crystalline hafnia", "design": {"dopant": "Ra", "codopant": null, "share": 50, "cations": 4}, "added_cations_1e14_per_cm2": {"Ra": 3.63}, "method": "Learned potentials made this structure. NEP89 quenched the two films, and PET-MAD relaxed them, and then, with every mass set to 25 u, melted the middle of the stack at 5000 K, held it at 3200 K for 4.5 ps, cooled it to 1400 K in 9 ps and then to 100 K, and relaxed it. r²SCAN at 500 eV (PAW, Γ point, dipole correction) then relaxed it for up to 12 steps, towards 0.12 eV/Å. Atoms tagged 0 stayed where the potentials put them, and those tagged 2 moved as one body. The undoped stacks' and crystalline oxides' values were calculated beforehand in the DFT code, with the same PAW files. A threshold shift is the vacuum step of a blank, which is the same stack with a layer of HfO₂, less this stack's. The blank's layer has as many cations as this one. What HSE06 adds to the blank is taken from a blank with eight. No cell was tested for whether bonds still join the silica to the hafnia.", "check_against_measurements": "At this dose the method failed its check. With La, Al and Y, mean shifts from the blank were 0.165 V off, where predicting no shift gives 0.166, though the three came out in the measured order. From the stack with no layer, which wasn't the check's zero, they were 0.05 V off. The measured values were interpolated or scaled from other doses, and the other elements and quantities are unchecked at this one. No measured shift was compared for Ra.", "limits": "There is no silicon channel, gate metal or fixed charge, and the layer was put at the interface by hand. The potentials have no explicit long-range electrostatics. PET-MAD's energies favour large dipoles more than r²SCAN's do, so it probably exaggerates differences between layers. The slab's free faces can set its gap. The melt's height is fixed by an assumed volume for each oxide, which the added thickness mostly repeats.", "note": "This is one small glass. Its step scatters from glass to glass by 0.6 to 1.2 V, depending on the layer, so only the mean of many is a prediction. A state's shares are as the DFT code divides it among the atoms, and another division would give other shares.", "zero_of_the_shifts": "The blank only adds HfO₂ to HfO₂, which should shift nothing, yet its vacuum step lies 0.21 ± 0.05 V from that of the stack with no layer, for an unknown cause. So the zero of these shifts is unsure by about that much, and those from the blank were mostly more negative than the measured ones.", "threshold_shift_of_all_cells_V": {"mean": -0.875, "standard_error": 0.082, "cells": 128, "mean_from_the_stack_with_no_layer": -0.662}, "r2SCAN": {"vacuum_step_hafnia_less_silica_eV": -1.09, "slab_gap_eV": 4.336, "highest_filled_state_shares": {"Si": 0.01, "O": 0.94, "Hf": 0.04, "Ra": 0.01}, "lowest_empty_state_shares": {"Si": 0.01, "O": 0.44, "Hf": 0.44, "Ra": 0.11}, "threshold_shift_V": -0.091, "largest_force_left_eV_per_angstrom": 0.108, "dopants": {"Ra": {"effective_coordination_number": 6.28, "oxygen_bond_angstrom": 2.828, "share_of_its_oxygens_on_Si": 0.29, "share_of_its_oxygens_on_Hf": 0.83}}, "Si_O_Si_bridges": 46, "oxygens_on_one_Si": 4, "O_O_bonds": 0}, "structure_from_the_learned_potentials": {"cell_angstrom": [10.5, 10.5, 28.0], "elements": "Si O O O O O O O O O Si Si O Si O O O O O Si O O Si Si Si O O Si O O O O O Si Si Si Si O O O Si O Si O O Si O Si O O O O O O O Si Si O O Si O Si Si O O Si O O O O O Si Hf Hf O Hf Hf O O O Hf O Hf O O O O O O O O O O O Hf Hf O O O O O O O O O O O Hf O O O Hf O Hf Hf O Hf O O Hf O Hf Hf O O Hf O O Hf O O Hf Hf O Hf O O O Hf O Hf O O Hf Ra Ra O O Ra Ra O O", "tags": "01001000000011111010000110011010001111010101011010101011001001100001111011121212221222222221112211222112122112121211121212221112211121211112122111111111", "positions_angstrom": [[1.001, 0.464, 6.098], [1.052, 9.182, 9.693], [0.733, 9.462, 5.472], [10.414, 1.648, 5.757], [2.803, 9.324, 11.824], [9.079, 9.995, 8.436], [3.467, 5.588, 7.311], [7.79, 6.24, 5.11], [2.524, 7.428, 5.485], [0.857, 7.606, 7.423], [3.625, 1.691, 6.562], [9.263, 5.832, 5.693], [8.26, 4.186, 14.495], [4.36, 9.621, 11.483], [8.405, 0.793, 12.474], [9.897, 5.536, 11.828], [7.754, 6.782, 11.163], [1.061, 4.887, 7.66], [0.064, 9.126, 12.06], [0.24, 6.236, 8.053], [2.949, 3.075, 7.049], [9.174, 3.035, 7.79], [0.988, 7.881, 5.821], [8.961, 5.865, 10.526], [2.674, 3.756, 11.011], [4.939, 6.402, 5.162], [7.831, 2.153, 5.732], [0.325, 1.88, 11.355], [10.168, 6.448, 9.564], [4.55, 7.909, 7.242], [4.986, 1.894, 9.908], [6.599, 3.22, 7.79], [0.977, 0.293, 7.704], [2.572, 4.368, 7.923], [8.088, 2.045, 11.491], [0.106, 10.311, 8.984], [0.907, 6.005, 12.234], [7.405, 9.14, 10.308], [10.41, 6.859, 5.101], [5.439, 8.427, 11.864], [3.802, 6.824, 6.277], [7.814, 2.178, 9.896], [9.294, 2.764, 6.166], [8.176, 4.711, 9.675], [5.089, 1.95, 5.894], [6.562, 7.837, 10.796], [2.945, 4.328, 9.519], [7.906, 3.385, 8.767], [1.636, 2.569, 10.736], [3.947, 0.714, 7.796], [4.705, 0.597, 12.178], [9.305, 6.053, 7.317], [10.366, 0.899, 10.162], [6.349, 5.993, 7.272], [1.934, 4.735, 12.081], [5.076, 2.059, 11.502], [7.565, 9.588, 8.766], [6.233, 4.165, 5.336], [1.595, 7.137, 11.332], [6.339, 5.727, 5.666], [6.504, 0.295, 8.54], [4.989, 0.557, 8.984], [1.363, 8.74, 11.225], [2.498, 0.951, 5.65], [7.126, 8.416, 7.747], [6.422, 2.822, 6.203], [9.533, 4.225, 5.441], [0.824, 6.339, 13.821], [5.712, 7.175, 9.576], [3.99, 3.224, 11.836], [4.475, 9.82, 9.885], [5.906, 7.376, 7.978], [2.005, 3.048, 18.474], [7.662, 5.373, 15.866], [6.559, 2.523, 12.062], [8.76, 6.964, 22.471], [5.218, 8.353, 18.679], [1.756, 8.218, 20.886], [1.214, 9.919, 17.19], [1.759, 0.244, 21.081], [3.508, 9.63, 21.37], [5.258, 8.218, 20.888], [9.943, 10.273, 13.564], [0.012, 5.814, 22.894], [3.508, 3.007, 22.841], [8.759, 5.492, 21.085], [0.009, 8.254, 22.843], [5.257, 2.968, 20.885], [7.004, 3.006, 22.84], [7.008, 8.257, 22.846], [3.51, 0.567, 22.895], [7.024, 4.047, 19.262], [9.718, 0.936, 15.379], [0.18, 1.964, 18.284], [3.509, 4.379, 21.37], [0.009, 9.629, 21.373], [1.332, 7.269, 16.873], [1.515, 4.297, 16.999], [0.009, 3.006, 22.839], [7.008, 0.567, 22.899], [1.759, 2.969, 20.885], [6.978, 9.432, 19.329], [0.073, 4.323, 19.266], [3.509, 5.816, 22.897], [6.037, 4.444, 16.734], [8.758, 8.218, 20.888], [5.26, 0.243, 21.081], [8.892, 3.092, 18.76], [3.122, 1.818, 17.495], [5.258, 5.493, 21.082], [9.524, 2.88, 11.632], [7.008, 9.629, 21.375], [8.137, 1.516, 17.816], [1.76, 6.964, 22.468], [0.238, 7.716, 15.154], [10.292, 9.598, 19.221], [9.889, 0.356, 17.336], [8.758, 0.242, 21.086], [0.701, 1.309, 12.819], [5.259, 1.714, 22.468], [3.724, 4.13, 19.144], [8.758, 1.715, 22.47], [5.258, 6.964, 22.471], [7.007, 5.818, 22.895], [8.608, 9.19, 17.123], [7.127, 8.813, 15.606], [5.561, 9.288, 16.982], [0.009, 0.567, 22.895], [1.76, 1.716, 22.468], [6.919, 6.858, 18.488], [3.414, 9.292, 19.14], [1.458, 8.533, 18.585], [7.007, 4.38, 21.37], [1.08, 9.37, 14.504], [0.01, 4.38, 21.369], [9.017, 4.314, 17.195], [6.713, 6.963, 15.204], [10.335, 7.098, 18.93], [8.514, 8.108, 18.833], [1.761, 5.494, 21.078], [0.124, 5.609, 17.62], [3.505, 8.258, 22.84], [8.758, 2.968, 20.886], [5.419, 5.176, 18.448], [6.971, 1.98, 14.863], [5.5, 1.545, 18.65], [6.268, 10.133, 14.554], [9.395, 6.528, 16.209], [3.272, 10.358, 15.517], [0.294, 3.458, 14.609], [4.256, 6.739, 18.176], [9.012, 8.71, 14.518]]}, "structure_after_r2SCAN": {"cell_angstrom": [10.5, 10.5, 28.0], "elements": "Si O O O O O O O O O Si Si O Si O O O O O Si O O Si Si Si O O Si O O O O O Si Si Si Si O O O Si O Si O O Si O Si O O O O O O O Si Si O O Si O Si Si O O Si O O O O O Si Hf Hf O Hf Hf O O O Hf O Hf O O O O O O O O O O O Hf Hf O O O O O O O O O O O Hf O O O Hf O Hf Hf O Hf O O Hf O Hf Hf O O Hf O O Hf O O Hf Hf O Hf O O O Hf O Hf O O Hf Ra Ra O O Ra Ra O O", "tags": "01001000000011111010000110011010001111010101011010101011001001100001111011121212221222222221112211222112122112121211121212221112211121211112122111111111", "positions_angstrom": [[1.001, 0.464, 6.098], [1.098, 9.15, 9.644], [0.733, 9.462, 5.472], [10.414, 1.648, 5.757], [2.752, 9.324, 11.801], [9.079, 9.995, 8.436], [3.467, 5.588, 7.311], [7.79, 6.24, 5.11], [2.524, 7.428, 5.485], [0.857, 7.606, 7.423], [3.625, 1.691, 6.562], [9.263, 5.832, 5.693], [7.895, 3.978, 14.367], [4.318, 9.608, 11.465], [8.27, 0.686, 12.416], [9.88, 5.491, 11.816], [7.746, 6.778, 11.157], [1.061, 4.887, 7.66], [-0.096, 9.096, 11.86], [0.24, 6.236, 8.053], [2.949, 3.075, 7.049], [9.174, 3.035, 7.79], [0.988, 7.881, 5.821], [8.959, 5.864, 10.524], [2.608, 3.733, 11.044], [4.939, 6.402, 5.162], [7.831, 2.153, 5.732], [0.268, 1.776, 11.398], [10.163, 6.459, 9.559], [4.55, 7.909, 7.242], [4.957, 1.889, 9.883], [6.599, 3.22, 7.79], [0.977, 0.293, 7.704], [2.572, 4.368, 7.923], [8.017, 1.991, 11.486], [0.116, 10.277, 8.979], [0.864, 5.985, 12.313], [7.381, 9.125, 10.297], [10.41, 6.859, 5.101], [5.397, 8.404, 11.832], [3.802, 6.824, 6.277], [7.805, 2.177, 9.883], [9.294, 2.764, 6.166], [8.18, 4.715, 9.66], [5.089, 1.95, 5.894], [6.546, 7.824, 10.791], [2.871, 4.278, 9.529], [7.906, 3.385, 8.767], [1.588, 2.516, 10.861], [3.947, 0.714, 7.796], [4.666, 0.588, 12.149], [9.305, 6.053, 7.317], [10.365, 0.869, 10.139], [6.349, 5.993, 7.272], [1.895, 4.725, 12.11], [5.033, 2.054, 11.476], [7.565, 9.588, 8.766], [6.233, 4.165, 5.336], [1.548, 7.128, 11.418], [6.339, 5.727, 5.666], [6.504, 0.295, 8.54], [4.985, 0.544, 8.983], [1.306, 8.716, 11.205], [2.498, 0.951, 5.65], [7.126, 8.416, 7.747], [6.422, 2.822, 6.203], [9.533, 4.225, 5.441], [0.701, 6.244, 13.896], [5.711, 7.152, 9.565], [3.954, 3.214, 11.817], [4.462, 9.801, 9.867], [5.906, 7.376, 7.978], [1.616, 2.467, 18.376], [7.334, 5.062, 15.798], [6.506, 2.505, 12.029], [8.388, 6.373, 22.353], [4.86, 7.765, 18.554], [1.384, 7.627, 20.769], [0.596, 9.077, 16.847], [1.387, -0.348, 20.963], [3.136, 9.039, 21.252], [4.886, 7.627, 20.771], [9.783, 10.04, 13.503], [-0.36, 5.223, 22.776], [3.136, 2.416, 22.724], [8.387, 4.9, 20.967], [-0.363, 7.663, 22.725], [4.885, 2.376, 20.767], [6.632, 2.415, 22.723], [6.636, 7.665, 22.728], [3.138, -0.024, 22.777], [6.656, 3.487, 19.148], [9.465, 0.644, 15.325], [-0.216, 1.387, 18.268], [3.137, 3.788, 21.252], [-0.363, 9.038, 21.255], [1.129, 6.632, 16.904], [1.145, 3.704, 16.897], [-0.363, 2.415, 22.722], [6.636, -0.024, 22.782], [1.387, 2.378, 20.767], [6.602, 8.854, 19.222], [-0.296, 3.778, 19.155], [3.137, 5.225, 22.78], [5.705, 3.982, 16.563], [8.386, 7.627, 20.771], [4.888, -0.348, 20.963], [8.507, 2.601, 18.624], [2.68, 1.173, 17.446], [4.886, 4.902, 20.964], [9.47, 2.788, 11.677], [6.636, 9.038, 21.257], [7.752, 1.043, 17.64], [1.388, 6.372, 22.351], [0.021, 7.575, 15.309], [9.968, 9.058, 19.113], [9.49, -0.098, 17.191], [8.386, -0.349, 20.968], [0.561, 1.134, 12.845], [4.887, 1.123, 22.351], [3.354, 3.527, 19.016], [8.386, 1.123, 22.352], [4.886, 6.373, 22.353], [6.635, 5.226, 22.777], [8.195, 8.746, 17.06], [6.794, 8.47, 15.48], [5.197, 8.709, 16.876], [-0.363, -0.024, 22.778], [1.388, 1.125, 22.35], [6.613, 6.296, 18.31], [3.042, 8.715, 19.002], [1.09, 7.944, 18.493], [6.635, 3.789, 21.252], [0.881, 9.061, 14.287], [-0.362, 3.788, 21.252], [8.638, 3.877, 17.092], [6.405, 6.634, 15.059], [9.974, 6.551, 18.845], [8.157, 7.58, 18.706], [1.389, 4.903, 20.96], [-0.191, 5.085, 17.508], [3.133, 7.666, 22.722], [8.386, 2.377, 20.768], [5.052, 4.561, 18.31], [6.788, 1.68, 14.81], [5.119, 0.903, 18.508], [5.837, 9.82, 14.549], [9.163, 6.114, 16.083], [3.099, 9.894, 15.374], [-0.042, 3.383, 14.399], [3.918, 6.135, 18.113], [8.793, 8.507, 14.502]]}, "run_times": ["melt and quench of 2 cells with the learned potential PET-MAD, 64 runs (152 atoms): 1,861 to 4,522 s each on 4 vCPUs (AMD EPYC, Intel Xeon).", "r²SCAN relaxation, 128 runs (152 atoms): 225 to 1,373 s each on 16 vCPUs (AMD EPYC, Intel Xeon).", "HSE06 single point, 4 runs (152 atoms): 377 to 443 s each on 16 vCPUs (AMD EPYC)."]}